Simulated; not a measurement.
{"formula": "La5Ru2", "space_group": "C2/c", "property": "surface energy and work function", "of": {"face": "(1 1 0)", "termination": "La, with Ru at 0.91 Å beneath it as cut"}, "method": {"name": "r²SCAN on a slab", "program": "dft", "known_error": "In our r²SCAN tests, work functions were 0.2 eV too low on average and up to 0.7 (37 faces of 16 crystals), and five elements' mean surface energies within 21% of measurement; compounds' are untested."}, "notes": ["The surface stress is rough: in our test on one face of a metal, it went from 0.8 to 1.9 N/m with the mesh and the thickness.", "The cut breaks 19.6 La–La (3.64 to 3.97 Å) and 9.0 La–Ru (3.02 to 3.30 Å) bonds per nm², for the two new faces together.", "The slab is bare and stoichiometric. A learned potential (PET-OMat) chose its cut and starting positions, from which r²SCAN relaxed it, with its middle held. A reconstruction may have been missed, and no other thickness was tried."], "values": {"surface_energy_J_per_m2": 0.82, "work_function_eV": 2.58, "tensile_surface_stress_averaged_over_directions_N_per_m": 0.3, "outer_atoms_move_out_from_slab_middle_A": {"La": -0.24}}, "structure": {"cell": {"a": 16.896, "b": 6.849, "c": 7.305, "beta": 93.37}, "sites": [["La", "4e", 0, 0.073, 0.25], ["La", "8f", 0.0929, 0.3856, 0.8955], ["La", "8f", 0.2145, 0.0709, 0.3309], ["Ru", "8f", 0.1103, 0.2241, 0.5855]], "relaxed_in": "r²SCAN", "starting_structure": "a calculated one from the Materials Project", "slab": {"atoms": 28, "thickness_A": 12.7, "surface_cell": {"a": 7.31, "b": 9.12, "gamma": 93.1}}}, "ground_state": {"method": "r²SCAN", "program": "dft", "energy_above_hull_meV_per_atom": 6, "magnetic_order": "none"}, "run_times": {"this_property": ["The learned potential PET-OMat, first guess at the structure, which DFT may not use (14 atoms): 12 s on 4 vCPUs (AMD EPYC).", "The learned potential PET-OMat, screening and relaxations of candidate slabs, 3 runs (at most 112 atoms): from 73 s (1 face) to 7.1 min (14 faces) on 16 vCPUs (AMD EPYC), summing to 10 min.", "r²SCAN relaxation in a fixed cell, 4 runs (cell with vacuum): from 80 s (28 atoms, 30 k-points, 7 steps) to 12 min (56 atoms, 18 k-points, 9 steps) on 16 vCPUs (AMD EPYC), summing to 18 min.", "r²SCAN single point, 8 runs: from 58 s (28 atoms, 64 k-points, cell with vacuum) to 6.7 min (56 atoms, 32 k-points, cell with vacuum) on 16 vCPUs (AMD EPYC), summing to 16 min.", "Together these used 12 vCPU-hours.", "These runs were for 4 cuts of its faces together."]}}